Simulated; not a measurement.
{"formula": "Ca2MgAg4Al3", "space_group": "P-4m2", "property": "optical response and colour of a metal", "method": {"name": "r²SCAN", "program": "dft", "known_error": "In our tests on 21 metals, its reflectance near 633 nm missed the measured one by 4 percentage points in the median, but by 19 to 28 in copper, TiN and AuAl₂, and in an earlier test by 38 in VN."}, "notes": ["The spectrum is that of independent particles, without local fields or spin–orbit coupling. The free electrons' damping isn't calculated, but taken as 0.1 eV. The transitions between bands are smeared by 0.1 eV, and their lifetimes, which would smooth peaks and dips, are left out.", "A reflectance is a flat surface's at normal incidence, and the colour is that of its mirror reflection in daylight. They and ε are means over polarisations. The film is free-standing and has that mean ε, and the sunlight is AM1.5G. The sphere is far smaller than the wavelength, and a value for a range is a mean over photon energy.", "r²SCAN puts the filled d bands of Ag too high, so any transitions from them begin too low, in a true metal by some tenths of an eV.", "The lowest plasmon is taken as the first energy at which ε₁ rises through zero with an ε₂ under 2, or under 5 if that zero is sharp. The strongest peak of energy loss can lie far higher. Over 8 eV ε₁ often grazes zero, so the plasmon can be many eV wide, and another zero could have counted. Its energy hasn't been tested against measurement."], "structure": {"cell": {"a": 4.41, "c": 10.982}, "sites": [["Ca", "2g", 0, 0.5, 0.2604], ["Mg", "1a", 0, 0, 0], ["Ag", "1c", 0.5, 0.5, 0.5], ["Ag", "1d", 0, 0, 0.5], ["Ag", "2g", 0, 0.5, 0.8577], ["Al", "1b", 0.5, 0.5, 0], ["Al", "2g", 0, 0.5, 0.6262]], "relaxed_in": "r²SCAN", "starting_structure": "a calculated one from the Alexandria database"}, "values": {"unscreened_plasma_energy_of_free_electrons_eV": 5.74, "least_unscreened_plasma_energy_over_polarisations_eV": 5.16, "polarisation_of_plasmon_and_onset": "across c", "lowest_plasmon_eV": 9.29, "interband_onset_eV": null, "reflectance_percent": {"450 nm": 67, "550 nm": 78, "633 nm": 78, "650 nm": 78}, "permittivity_at_633_nm": {"ε1": -16, "ε2": 10}, "interband_ε2": {"0.5 eV": 77, "0.75 eV": 36, "1 eV": 21, "1.25 eV": 25, "1.5 eV": 16, "2 eV": 9.2, "3 eV": 4.5, "5 eV": 4.4}, "plasmonic_quality_−ε1/ε2_at_633_nm": 1.5, "colour_CIELAB": {"L*": 90, "a*": -3, "b*": 10, "C*": 10}, "sunlight_absorbed_by_an_opaque_piece_percent": 22, "daylight_through_a_10_nm_film_percent": 41, "width_of_hyperbolic_range_eV": 0.0, "absorption_of_a_small_sphere_in_water_um2_per_um3": {"400 to 700 nm": 33, "700 to 1350 nm": 3.2}, "mean_interband_ε2_from_800_to_2500_nm": 30}, "ground_state": {"method": "r²SCAN", "program": "dft", "energy_above_hull_meV_per_atom": 63, "magnetic_order": "none"}, "notes_on_the_results": {"notes": ["The free electrons' plasma energy is 5.74 eV (6.0 across c and 5.2 along c). The plasmon is given for light polarised across c, where the crystal conducts best. With the transitions between bands, the lowest plasmon lies at 9.29 eV, where that polarisation's ε₁ rises through zero and ε₂, with the free electrons' part, is 1.2.", "Up to 8 eV, the mean ε₂ of the transitions between bands has a local peak of 5.4 at 3.3 eV. For light polarised across c, the ε₂ of the transitions between bands is already over 1 at 0.3 eV, the lowest energy that is looked at, so no onset is given. A clear window, in which it stays under 1 just above the plasmon, is looked for only where the plasmon lies under 5 eV.", "At 633 nm, by axis, ε is −15 + 12i across c and −17 + 6.2i along c. Depending on the polarisation, it reflects 74% across c and 86% along c, a contrast of 12 points.", "Between 0.5 and 5 eV, a small sphere of it in water absorbs with its most prominent peak at 2.87 eV, where its cross-section for each volume is 73 μm² per μm³ and ε is −3.2 + 3.1i for the polarisation that absorbs most. By 5 eV that cross-section has risen further, to 99. The sphere's plasmon needs ε₁ near −3.5 and a small ε₂."]}, "run_times": {"this_property": ["r²SCAN single point with independent-particle optics (10 atoms, 294 k-points, 147-point k-mesh for the optics, 133 bands, k·p interpolation between the k-points): 76 s on 4 vCPUs (AMD EPYC)."]}}